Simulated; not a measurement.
{"formula": "Sm2O3", "space_group": "C2/m", "property": "relaxed structure and ground state", "method": {"name": "PBEsol", "program": "VASP 6.6.1", "in_general": "The crystal is relaxed with density functional theory in VASP, a plane-wave PAW code, using PBEsol, a GGA functional, with spin. DFT starts from a learned potential's guess (PET-MAD or PET-OMat) where that lies near the starting structure, and from the starting structure too where the guess goes far. A few collinear magnetic orders are tried wherever a moment survives, and the relaxation keeps the starting symmetry unless such an order lowers it. All this is at 0 K, for perfectly ordered crystals, without zero-point energy, spin–orbit coupling, a Hubbard U or long-range dispersion forces. VASP gives the energies, forces and stresses, and our own optimiser moves the atoms and the cell, with the stress corrected for the finite cutoff.", "caveats": ["Holding 4f in the core can leave false steps in formation energy against La and Lu, which keep it in the valence. We haven't measured them in PBEsol. A frozen 4f shell overstates the lanthanides' contraction. In our r²SCAN tests against measured cells, insulators' volumes were typically 2% too large with Pr or Nd and 1 to 2% too small with Dy to Tm, against 0.5% too large with Y, La or Lu.", "Our PAW files hold the 4f electrons of Sm in the core, as those of a trivalent ion, so its 4f moments and levels are left out unless a method treats that shell by name."]}, "notes": ["Sm is calculated as trivalent, with its 4f electrons held in the core, so their moment and levels are left out.", "Holding 4f in the core can leave false steps in formation energy against La and Lu, which keep it in the valence. We haven't measured them in PBEsol. A frozen 4f shell overstates the lanthanides' contraction. In our r²SCAN tests against measured cells, insulators' volumes were typically 2% too large with Pr or Nd and 1 to 2% too small with Dy to Tm, against 0.5% too large with Y, La or Lu."], "structure": {"cell": {"a": 14.115, "b": 3.596, "c": 8.8, "beta": 99.86}, "sites": [["Sm", "4i", 0.1349, 0, 0.4879], ["Sm", "4i", 0.1901, 0, 0.1376], ["Sm", "4i", 0.4663, 0, 0.1883], ["O", "2a", 0, 0, 0], ["O", "4i", 0.0265, 0, 0.6556], ["O", "4i", 0.2965, 0, 0.3739], ["O", "4i", 0.3247, 0, 0.0273], ["O", "4i", 0.3709, 0, 0.7148]], "relaxed_in": "PBEsol", "starting_structure": "a measured one from the Crystallography Open Database", "before_relaxation": {"space_group": "C2/m", "cell": {"a": 14.197, "b": 3.627, "c": 8.856, "beta": 99.99}, "sites": [["Sm", "4i", 0.1346, 0, 0.49], ["Sm", "4i", 0.19, 0, 0.1378], ["Sm", "4i", 0.4663, 0, 0.1879], ["O", "2a", 0, 0, 0], ["O", "4i", 0.0259, 0, 0.6562], ["O", "4i", 0.2984, 0, 0.3738], ["O", "4i", 0.325, 0, 0.0265], ["O", "4i", 0.3711, 0, 0.7136]]}}, "values": {"volume_Å3_per_atom": 14.67, "density_g_per_cm3": 7.89, "formation_energy_eV_per_atom": -3.48, "band_gap_eV": 3.73, "least_direct_gap_eV": 3.86, "magnetic_order_without_4f_moments": "none"}, "measured": ["Measured at an unlisted temperature: a = 14.197 Å, b = 3.627 Å, c = 8.856 Å and β = 99.99° (Schleid and Meyer, Journal of the Less-Common Metals 149, 73, 1989; COD 1530724). The relaxed volume is 2.0% smaller. In the measured cell, the relaxed fractional coordinates put every atom within 0.03 Å of its measured place."], "notes_on_the_results": {"notes": ["Relaxed Sm₂O₃: space group C2/m, 15 atoms in the primitive cell, 14.67 Å³ per atom, 7.89 g/cm³", "Neighbours: Sm1 and Sm2 have 7 O at 2.28 to 2.75 Å. Sm3 has 7 O (6 at 2.24 to 2.54 and 1 at 3.12 Å). O1 has 6 Sm (4 at 2.54 and 2 at 2.75 Å). O2 has 4 Sm (2 at 2.25, 1 at 2.30 and 1 at 2.41 Å). O3 has 5 Sm (3 at 2.29 to 2.35, 1 at 2.65 and 1 at 3.12 Å). O4 has 4 Sm (1 at 2.24, 1 at 2.28 and 2 at 2.30 Å). O5 has 5 Sm (1 at 2.31, 2 at 2.46 and 2 at 2.52 Å). The shortest Sm–Sm distance is 3.31 Å.", "Formation energy: −3.480 eV per atom, from rhombohedral Sm (space group R-3m) and O₂ molecules.", "Magnetism: no moments survive from a start with parallel spins. Sm's 4f moment is left out, since its 4f electrons are held in the core.", "Band gap (PBEsol): 3.73 eV, indirect, from a point near k = (0, 0.52, 0) to the zone-boundary point k = (1, 0, 0). The least direct gap is 3.86 eV, at a point near k = (0.87, 0, −0.06). Here k is in the reciprocal axes of the conventional cell."]}, "run_times": {"this_calculation": ["VASP, PBEsol single point, 2 runs (15 atoms): 37 s (25 k-points, spin-polarised, light settings) and 50 s (108 k-points) on 32 vCPUs (AMD EPYC).", "The learned potential PET-OMat, finite-difference Hessian to precondition DFT's relaxation (15 atoms): 9 s on 4 vCPUs (Intel Xeon).", "VASP, PBEsol relaxation (15 atoms, 25 k-points, 3 steps): 55 s on 32 vCPUs (AMD EPYC).", "VASP, PBEsol single point with band energies (15 atoms, 60 k-points, bands at 129 k-points): 1.7 min on 32 vCPUs (AMD EPYC).", "Together these used 2.2 vCPU-hours."]}}